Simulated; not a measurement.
{"formula": "CrSiSe3", "space_group": "R-3", "property": "effective masses", "method": {"name": "r²SCAN+rVV10 without spin–orbit coupling or phonons, as the bare bands' conductivity masses, averaged over each edge's carriers at 300 K", "program": "The DFT code and BoltzTraP2 26.3.1", "known_error": "We have no test on magnets, whose masses depend strongly on the functional."}, "notes": ["A carrier's mass is the harmonic mean over directions.", "The distance to the next band is the least at one k-point, among the states within 0.1 eV of the edge.", "Spin–orbit coupling splits a degenerate valence top, and can make the holes' density-of-states mass lighter.", "The moments are held in their order, which a real crystal may have lost at 300 K. Another order, even of nearly the same energy, can halve or double a heavy mass.", "Coordinates of k are in the reciprocal axes of the conventional cell.", "The remaining notes are on the crystal's structure and ground state.", "Without a U, the gap in r²SCAN+rVV10 of a compound with moments on an open d shell can be several times too narrow.", "r²SCAN+rVV10 can choose the wrong magnetic order, or give one to a crystal that really has none."], "structure": {"cell": {"a": 6.215, "c": 19.743}, "sites": [["Cr", "6c", 0, 0, 0.1663], ["Si", "6c", 0, 0, 0.4434], ["Se", "18f", 0.0014, 0.3588, 0.4171]], "relaxed_in": "r²SCAN+rVV10", "starting_structure": "a calculated one, made by putting other elements into a structure from the Materials Project or the Crystallography Open Database and relaxing it with the learned potential PET-OMat"}, "values": {"electron_mass_mₑ": 1.1, "electron_masses_by_direction_mₑ": {"in the ab plane": 0.82, "along c": 3.1}, "electron_density_of_states_mass_mₑ": 3.9, "effective_density_of_conduction_states_at_300_K_per_cm3": 1.9e+20, "conduction_bottom_at": "near k = (0.18, 0.2, 1.28)", "distance_to_the_next_conduction_band_of_its_spin_eV": 0.24, "hole_mass_mₑ": 0.76, "hole_masses_by_direction_mₑ": {"in the ab plane": 0.51, "along c": 15}, "hole_density_of_states_mass_mₑ": 2.4, "effective_density_of_valence_states_at_300_K_per_cm3": 9.3e+19, "valence_top_at": "Γ", "distance_to_the_next_valence_band_of_its_spin_eV": 0.0}, "ground_state": {"method": "r²SCAN+rVV10", "program": "dft", "energy_above_hull_meV_per_atom": 0, "magnetic_order": "antiferromagnetic"}, "notes_on_the_results": {"notes": ["Two bands of one spin meet at the valence top."]}, "run_times": {"this_property": ["r²SCAN+rVV10 single point with band energies, 7 runs (10 atoms, 196 k-points, spin-polarised): from 13 s (bands at 2 k-points) to 56 s (bands at 320 k-points) on 16 vCPUs (AMD EPYC), summing to 4.3 min.", "BoltzTraP2, band interpolation and Boltzmann transport (10 atoms, 10 bands, 794 irreducible k-points): 52 s on 4 vCPUs (AMD EPYC).", "Together these used 72 vCPU-minutes."]}}